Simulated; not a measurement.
{"formula": "CoNi5", "space_group": "P-6m2", "property": "magnetic moments under pressure", "method": {"name": "r²SCAN, from cells of slightly less and more volume with the shape and atoms relaxed, at 0 K", "program": "dft", "known_error": "In our tests of r²SCAN on three strongly magnetic metals, the net moment's fall with pressure was within 12% of the measured one in two of them, but three times too small in YFe₂, and in 29 crystals whose d ln m/d ln V was 1 or more, another meta-GGA found no magnetic order in half, and typically differed by a factor of two in the rest."}, "notes": ["The remaining notes are on the crystal's structure and ground state.", "r²SCAN puts the magnetic metals Cr, Fe and Co too low in energy beside many of their compounds, so one that has been made can seem unstable, most of all where that element is among its competing phases.", "r²SCAN can give a metal moments that are too large, or that the real one lacks, and can choose the wrong order."], "caution": "The crystal's structure or ground state is in some doubt; see the notes after the results.", "values": {"log_moment_slope_with_log_volume": 0.58, "hydrostatic_bulk_modulus_GPa": 218}, "structure": {"cell": {"a": 2.456, "c": 12.135}, "sites": [["Co", "1a", 0, 0, 0], ["Ni", "1d", "1/3", "2/3", 0.5], ["Ni", "2g", 0, 0, 0.3328], ["Ni", "2h", "1/3", "2/3", 0.1653]], "relaxed_in": "r²SCAN", "starting_structure": "a calculated one from the Alexandria database"}, "ground_state": {"method": "r²SCAN", "program": "dft", "energy_above_hull_meV_per_atom": 34, "magnetic_order": "ferromagnetic"}, "notes_on_the_results": {"notes": ["With 2% less and more volume (steps of 0.02 in ln V), and the shape and atoms relaxed, in the same magnetic order, the pressure changes by +4.57 and −4.15 GPa, which is a bulk modulus of 218 GPa. Each 1% of volume changes a by 0.32% and c by 0.36%.", "The integral of the spin density's size, which is 1.11 μB per atom, changes by −1.18% when squeezed and by +1.14% when stretched, so d ln m/d ln V is 0.58. The net moment changes by −0.050 and +0.048 μB per formula unit.", "The remaining notes are on the crystal's structure and ground state.", "Another structure of this formula, one from Alexandria in space group P4/mmm, lies 28 meV per atom below the crystal."]}, "run_times": {"this_property": ["r²SCAN relaxation in a fixed cell, 5 runs (6 atoms, 1,600 k-points, spin-polarised): from 14 s (1 step) to 25 s (3 steps) on 16 vCPUs (AMD EPYC), summing to 1.7 min."]}}